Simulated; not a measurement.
{"formula": "LiAgZrSe3", "space_group": "P2_1/m", "property": "effective masses", "method": {"name": "r²SCAN without spin–orbit coupling or phonons, as the bare bands' conductivity masses, averaged over each edge's carriers at 300 K", "program": "The DFT code and BoltzTraP2 26.3.1", "known_error": "In our tests against HSE06 with spin–orbit coupling, r²SCAN's mean masses were 8% off for the electrons of 12 semiconductors and 13% off for the holes of nine, which were mostly too light."}, "notes": ["A carrier's mass is the harmonic mean over directions.", "The distance to the next band is the least at one k-point, among the states within 0.1 eV of the edge.", "Coordinates of k are in the reciprocal axes of the conventional cell.", "The remaining notes are on the crystal's structure and ground state.", "r²SCAN puts Cu's and Ag's filled d levels too high, so such a compound's gap is typically 0.6 to 1.1 eV too narrow, and can close."], "values": {"electron_mass_mₑ": 1.3, "electron_masses_by_direction_mₑ": {"along b": 0.56, "at 4° from the normal to the bc plane": 2.1, "at 4° from c": 11}, "electron_density_of_states_mass_mₑ": 2.1, "effective_density_of_conduction_states_at_300_K_per_cm3": 7.5e+19, "conduction_bottom_at": "zone-boundary point k = (0, 0, 0.5)", "distance_to_the_next_conduction_band_eV": 0.17, "hole_mass_mₑ": 0.7, "hole_masses_by_direction_mₑ": {"along b": 0.29, "at 17° from [101]": 1.5, "at 9° from [10−1]": 8.0}, "hole_density_of_states_mass_mₑ": 1.8, "effective_density_of_valence_states_at_300_K_per_cm3": 6.2e+19, "valence_top_at": "Γ", "distance_to_the_next_valence_band_eV": 0.02}, "structure": {"cell": {"a": 7.98, "b": 3.868, "c": 9.162, "beta": 101.87}, "sites": [["Li", "2e", 0.1422, 0.25, 0.1457], ["Ag", "2e", 0.436, 0.25, 0.894], ["Zr", "2e", 0.8172, 0.25, 0.3395], ["Se", "2e", 0.3903, 0.25, 0.6113], ["Se", "2e", 0.7808, 0.25, 0.0373], ["Se", "2e", 0.9313, 0.25, 0.6512]], "relaxed_in": "r²SCAN", "starting_structure": "a calculated one from the Open Quantum Materials Database"}, "ground_state": {"method": "r²SCAN", "program": "dft", "energy_above_hull_meV_per_atom": 49, "magnetic_order": "none"}, "run_times": {"this_property": ["r²SCAN single point with band energies, 6 runs (12 atoms, 36 k-points): from 12 s (bands at 64 k-points) to 17 s (bands at 259 k-points) on 16 vCPUs (Intel Xeon), summing to 85 s.", "r²SCAN single point with band energies (12 atoms, 36 k-points, bands at 1 k-point): 11 s on 4 vCPUs (Intel Xeon).", "BoltzTraP2, band interpolation and Boltzmann transport (12 atoms, 6 bands, 708 irreducible k-points): 36 s on 4 vCPUs (AMD EPYC).", "Together these used 26 vCPU-minutes."]}}